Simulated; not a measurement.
{"formula": "BaAgAs", "space_group": "P-6m2", "property": "relaxed structure and formation energy", "method": {"name": "r²SCAN+rVV10", "program": "dft"}, "notes": ["A learned potential took the relaxation's first steps, and DFT finished it. No distortion of lower symmetry was looked for, except any that an order of spins or orbitals brings, so the crystal may be unstable against one.", "The hull is built from a list of measured and predicted phases of these elements, in the same method. Most of those were relaxed by a learned potential and then loosely by DFT, which in a few left the potential's cell as it was.", "In our tests the cohesive energies of 22 transition metals missed by 0.4 eV per atom on average, and a compound carries its elements' errors in proportion.", "The formation energy is relative to bcc Ba, fcc Ag and grey As."], "caution": "Some of these results are doubtful; see the notes after them.", "structure": {"cell": {"a": 4.564, "c": 4.563}, "sites": [["Ba", "1a", 0, 0, 0], ["Ag", "1d", "1/3", "2/3", 0.5], ["As", "1f", "2/3", "1/3", 0.5]], "relaxed_in": "r²SCAN+rVV10", "before_relaxation": {"source": "a calculated one from the Alexandria database", "space_group": "P-6m2", "cell": {"a": 4.63, "c": 4.648}, "sites": [["Ba", "1a", 0, 0, 0], ["Ag", "1d", "1/3", "2/3", 0.5], ["As", "1f", "2/3", "1/3", 0.5]]}}, "values": {"formation_energy_eV_per_atom": -0.921, "energy_above_hull_meV_per_atom": 26, "cohesive_energy_eV_per_atom": 3.74, "band_gap_eV": 0.0, "states_at_fermi_level_per_eV_per_atom": 0.004, "unenhanced_sommerfeld_coefficient_mJ_per_K2_per_mol_of_atoms": 0.009, "density_g_per_cm3": 6.46, "volume_Å3_per_atom": 27.44, "magnetic_order": "none", "dimensions_of_bonding": 3, "is_polar": false, "nearest_neighbours_Å": {"Ag–As": 2.64, "Ba–Ag": 3.49}, "neighbours": {"Ba": "6 Ag at 3.49 Å and 6 As at 3.49 Å [BaAs₆ trigonal prism]", "Ag": "3 As at 2.64 Å and 6 Ba at 3.49 Å [AgAs₃ trigonal plane]", "As": "3 Ag at 2.64 Å and 6 Ba at 3.49 Å"}, "lowest_mixture_of_other_formulas": [{"formula": "Ba5As4", "space_group": "Cmce", "share_of_atoms": 0.375, "formation_energy_eV_per_atom": -1.375, "structure_is_by_analogy": true}, {"formula": "Ag", "share_of_atoms": 0.333}, {"formula": "Ba3As4", "space_group": "Fdd2", "share_of_atoms": 0.292, "formation_energy_eV_per_atom": -1.213, "structure_is_by_analogy": true}], "energy_above_that_mixture_meV_per_atom": -52}, "measured": ["Measured on BaAgAs (P63/mmc): volume 27.32 Å³/atom (diffraction)."], "notes_on_the_results": {"notes": ["The states at the Fermi level are averaged over about 0.1 eV. The mesh of k-points doesn't resolve so few, so they and the Sommerfeld coefficient are only rough.", "Through its 6 As, Ba shares faces with 2 Ba, edges with 6 Ba and 6 Ag, and corners with 12 Ba (Ba–As–Ba 136°) and 6 Ag. Through its 3 As, Ag shares edges with 6 Ba, and corners with 6 Ba and 6 Ag (Ag–As–Ag 120°).", "The crystal lies 26 meV per atom above another structure of this formula, a measured one (COD 7209304) in space group P6_3/mmc. That structure has a formation energy of −0.948 eV per atom and 27.3 Å³ per atom, and is listed with 6 atoms in its primitive cell. On its own mesh of k-points, that structure's gap is 0.4 eV in r²SCAN+rVV10 (a full calculation, which looks between those k-points, may find it up to 1 eV narrower, or closed).", "No lower state came from starting with parallel spins.", "Any gap is under 0.05 eV, as the valence and conduction bands touch or nearly do. They are at most 0.01 eV apart.", "Its bands, in r²SCAN+rVV10, touch or overlap only slightly, and that functional can close a real gap."], "on_the_method": {"known_error": "On compounds with a large volume per atom in our tests, it missed measured formation enthalpies by 0.06 eV per atom and volumes by 1.7% on average. Its competing phases and elements may have used any of our builds. Put on one zero, their energies agreed within 0.13 meV per atom in nine of ten, but about one magnetic run in fifty ended in another state."}}, "run_times": {"relaxation_and_ground_state": ["The learned potential PET-MAD, first guess at the structure, which DFT may not use (3 atoms): 16 s on 4 vCPUs (AMD EPYC).", "r²SCAN+rVV10 single point, 4 runs (3 atoms): from 7 s (8×8×8 k-mesh, light settings) to 10 s (8×8×8 k-mesh, spin-polarised, light settings) on 4 vCPUs (Intel Xeon), summing to 37 s.", "r²SCAN+rVV10 relaxation (3 atoms, 8×8×8 k-mesh, 5 steps): 16 s on 4 vCPUs (Intel Xeon).", "r²SCAN+rVV10 relaxation (3 atoms, 15×15×15 k-mesh, 3 steps): 8 s on 16 vCPUs (AMD EPYC).", "r²SCAN+rVV10 single point with band energies, 2 runs (3 atoms, 9×9×9 k-mesh): 9 s (bands at 6 k-points) and 17 s (bands at 237 k-points) on 4 vCPUs.", "r²SCAN+rVV10 single point with band energies (3 atoms, 9×9×9 k-mesh, bands at 633 k-points): 14 s on 16 vCPUs (AMD EPYC).", "Together these used 12 vCPU-minutes."]}}